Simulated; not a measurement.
{"formula": "C10H10ClNO4", "space_group": "P2_1/m", "property": "relaxed structure and formation energy", "method": {"name": "r²SCAN+rVV10", "program": "dft", "known_error": "On molecular and organic crystals with hydrogen in our tests, none with a Hubbard U, it put 14 formation energies 0.1 eV per atom below their measured enthalpies, and made volumes 5% too small, on average. Its competing phases and elements may have used any of our builds. Put on one zero, their energies agreed within 0.13 meV per atom in nine of ten, but about one magnetic run in fifty ended in another state."}, "notes": ["The hull is built from a list of measured and predicted phases of these elements, in the same method. Most of those were relaxed by a learned potential and then loosely by DFT, which in a few left the potential's cell as it was.", "The formation energy leaves out zero-point energy, which matters with so much hydrogen, and in our tests those of compounds rich in N–H bonds lay 0.06 to 0.19 eV per atom below their measured enthalpies.", "The cohesive energy is relative to free atoms, and not to free molecules.", "An organic compound can lie far above the hull and still keep, since its bonds change only over high barriers.", "The groups are judged by their atoms' distances, and leave out bonds to metals.", "A label such as C1 counts that element's sites, in the structure's order.", "The formation energy is relative to graphite, H₂ molecules, O₂ molecules, N₂ molecules and Cl₂ molecules.", "Our list of phases has no other structure of this formula, so none was compared.", "In a crystal of molecules, the gap in r²SCAN+rVV10 was typically 35 to 45% narrower than by G₀W₀ in our tests."], "values": {"formation_energy_eV_per_atom": -0.383, "energy_above_hull_meV_per_atom": 229, "cohesive_energy_eV_per_atom": 4.92, "band_gap_eV": 3.17, "gap_is_direct": false, "least_direct_gap_eV": 3.19, "density_g_per_cm3": 1.63, "volume_Å3_per_atom": 9.53, "magnetic_order": "none", "covalent_groups_of_non_metals_per_formula_unit": {"C6H7ClN": 1, "C4H3O4": 1}, "dimensions_of_bonding": 0, "is_polar": false, "nearest_neighbours_Å": {"H–N": 1.02, "C–H": 1.08, "H–O": 1.19, "C–O": 1.25, "C–C": 1.34, "C–Cl": 1.74}, "neighbours": {"C1": "2 C at 1.39 Å and 1 N at 1.46 Å", "C2": "2 C at 1.39 Å (121° apart) and 1 Cl at 1.74 Å", "C3, C4 and C5": "1 H at 1.08 to 1.09 Å and 2 C at 1.34 to 1.49 Å (C–C–C 119 to 130°)", "C6": "2 O at 1.25 and 1.28 Å (122° apart) and 1 C at 1.49 Å", "H1": "1 N at 1.02 Å, facing 2 O at 2.21 Å (N–H···O 122°)", "H2": "2 O at 1.19 Å (177° apart)", "H3, H4 and H5": "1 C at 1.08 to 1.09 Å", "H6": "1 N at 1.05 Å, facing 1 O at 1.72 Å (N–H···O 158°)", "O1": "1 C at 1.25 Å", "O2": "1 H at 1.19 Å and 1 C at 1.28 Å", "N": "3 H (1 at 1.02 and 2 at 1.05 Å) and 1 C at 1.46 Å", "Cl": "1 C at 1.74 Å"}, "lowest_mixture_of_other_formulas": [{"formula": "C", "share_of_atoms": 0.365}, {"formula": "H2O", "space_group": "R-3", "share_of_atoms": 0.346, "formation_energy_eV_per_atom": -1.067, "structure_is_from": "the Materials Project"}, {"formula": "NH4Cl", "space_group": "P-43m", "share_of_atoms": 0.231, "formation_energy_eV_per_atom": -0.706, "structure_is_from": "the Materials Project"}, {"formula": "CO2", "space_group": "Pa-3", "share_of_atoms": 0.058, "formation_energy_eV_per_atom": -1.384, "structure_is_from": "the Materials Project"}], "energy_above_that_mixture_meV_per_atom": 229}, "structure": {"cell": {"a": 3.747, "b": 9.277, "c": 14.261, "beta": 90.45}, "sites": [["C", "2e", 0.0415, 0.25, 0.2189], ["C", "2e", 0.7617, 0.25, 0.0406], ["C", "4f", 0.0302, 0.6195, 0.8247], ["C", "4f", 0.1728, 0.6195, 0.9149], ["C", "4f", 0.1954, 0.1777, 0.5645], ["C", "4f", 0.3786, 0.0754, 0.6289], ["H", "2e", -0.0158, 0.25, 0.3615], ["H", "2e", 0.5683, 0.25, 0.7009], ["H", "4f", 0.0295, 0.0186, 0.2104], ["H", "4f", 0.0376, 0.1235, 0.5109], ["H", "4f", 0.232, 0.5185, 0.9495], ["H", "4f", 0.3469, 0.1599, 0.3294], ["O", "4f", 0.344, 0.5561, 0.6122], ["O", "4f", 0.4359, 0.6214, 0.3012], ["N", "2e", 0.187, 0.25, 0.3139], ["Cl", "2e", 0.6011, 0.25, 0.9259]], "relaxed_in": "r²SCAN+rVV10", "before_relaxation": {"source": "a measured one from the Crystallography Open Database", "space_group": "P2_1/m", "cell": {"a": 3.893, "b": 9.184, "c": 14.839, "beta": 93.66}, "sites": [["C", "2e", 0.0427, 0.25, 0.2176], ["C", "2e", 0.7763, 0.25, 0.0443], ["C", "4f", 0.0243, 0.6205, 0.8248], ["C", "4f", 0.1599, 0.6203, 0.9125], ["C", "4f", 0.1966, 0.1779, 0.5682], ["C", "4f", 0.3753, 0.074, 0.6309], ["H", "2e", 0.02, 0.25, 0.344], ["H", "2e", 0.587, 0.25, 0.705], ["H", "4f", 0.0214, 0.0332, 0.2053], ["H", "4f", 0.0626, 0.1353, 0.5212], ["H", "4f", 0.208, 0.5328, 0.9423], ["H", "4f", 0.314, 0.168, 0.326], ["O", "4f", 0.3335, 0.5572, 0.6159], ["O", "4f", 0.4349, 0.6194, 0.3024], ["N", "2e", 0.1795, 0.25, 0.3112], ["Cl", "2e", 0.6153, 0.25, 0.933]]}}, "measured": ["Measured at an unlisted temperature: a = 3.893 Å, b = 9.184 Å, c = 14.839 Å and β = 93.66° (Anitha et al., Acta Crystallographica E, 2012; COD 2234393). The relaxed volume is 6.4% smaller. In the measured cell, the relaxed fractional coordinates put every atom but H within 0.12 Å of its measured place, and every H within 0.31 Å. A measured place of H is often rough, above all where it was found with X-rays, which hardly see H and put it too near the atom that it is bonded to."], "notes_on_the_results": {"notes": ["DFT reaches this structure both by itself and after a learned potential has taken the relaxation's first steps. No distortion of lower symmetry was looked for, except any that an order of spins or orbitals brings, so the crystal may be unstable against one.", "Its volume ends 6% smaller than in the measured structure from which it began. The calculation leaves out thermal and zero-point expansion.", "The strongest bonds, judged by their lengths, form separate C₆H₇NCl and C₄H₃O₄ groups, and the shortest contact between those is H–O at 1.72 Å. Between atoms other than H it is O–N at 2.72 Å.", "No moments survive from a start with parallel spins.", "The band gap is indirect, from a point near k = (0.2, 0, 0.14) to the zone-boundary point k = (0.5, 0, 0). The least direct gap lies at Γ. Here k is in the reciprocal axes of the conventional cell."]}, "run_times": {"relaxation_and_ground_state": ["The learned potential PET-MAD, first guess at the structure, which DFT may not use (52 atoms): 30 s on 4 vCPUs (AMD EPYC).", "r²SCAN+rVV10 single point, 2 runs (52 atoms, 20 k-points, spin-polarised): 13 to 23 s each on 16 vCPUs (Intel Xeon).", "r²SCAN+rVV10 relaxation, 5 runs (52 atoms): from 14 s (20 k-points, 2 steps) to 28 s (16 k-points, 9 steps) on 16 vCPUs (Intel Xeon), summing to 1.8 min.", "r²SCAN+rVV10 single point with band energies, 2 runs (52 atoms, 20 k-points): 17 s (bands at 72 k-points) and 18 s (bands at 58 k-points) on 16 vCPUs (Intel Xeon).", "Together these used 50 vCPU-minutes."]}}